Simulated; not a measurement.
{"formula": "La2Co3CuGe4", "space_group": "P-4m2", "property": "relaxed structure and formation energy", "method": {"name": "r²SCAN", "program": "dft", "known_error": "On magnetic metals in our tests, it missed measured formation enthalpies by 0.08 eV per atom and volumes by 2% on average. Its competing phases and elements may have used any of our builds. Put on one zero, their energies agreed within 0.13 meV per atom in nine of ten, but about one magnetic run in fifty ended in another state."}, "notes": ["A learned potential took the relaxation's first steps, and DFT finished it. No distortion of lower symmetry was looked for, except any that an order of spins or orbitals brings, so the crystal may be unstable against one.", "The hull is built from a list of measured and predicted phases of these elements, in the same method. Most of those were relaxed by a learned potential and then loosely by DFT, which in a few left the potential's cell as it was.", "In our tests the cohesive energies of 22 transition metals missed by 0.4 eV per atom on average, and a compound carries its elements' errors in proportion.", "The states at the Fermi level are averaged over about 0.1 eV.", "A label such as Co1 counts that element's sites, in the structure's order.", "The formation energy is relative to double hcp La, ferromagnetic fcc Co (lower in r²SCAN than its usual form), fcc Cu and diamond Ge.", "Our list of phases has no other structure of this formula, so none was compared.", "r²SCAN puts the magnetic metals Cr, Fe and Co too low in energy beside many of their compounds, so one that has been made can seem unstable, most of all where that element is among its competing phases. In our tests, the formation energies of CoSb, Co₂P, Zr₂Co, HfCo₂, FeGe, FeSi and Cr₃Si lay about 0.1 to 0.2 eV per atom above measured ones, but those of Pt's alloys with Cr or Fe (CrPt₃, FePt, FePt₃ and Fe₃Pt) lay about as far below.", "r²SCAN can give a metal moments that are too large, or that the real one lacks, and can choose the wrong order."], "structure": {"cell": {"a": 4.206, "c": 9.787}, "sites": [["La", "2g", 0, 0.5, 0.2532], ["Co", "1a", 0, 0, 0], ["Co", "2g", 0, 0.5, 0.619], ["Cu", "1b", 0.5, 0.5, 0], ["Ge", "1c", 0.5, 0.5, 0.5], ["Ge", "1d", 0, 0, 0.5], ["Ge", "2g", 0, 0.5, 0.8627]], "relaxed_in": "r²SCAN", "before_relaxation": {"source": "a calculated one from the Alexandria database", "space_group": "P-4m2", "cell": {"a": 4.221, "c": 9.794}, "sites": [["La", "2g", 0, 0.5, 0.2536], ["Co", "1a", 0, 0, 0], ["Co", "2g", 0, 0.5, 0.6225], ["Cu", "1b", 0.5, 0.5, 0], ["Ge", "1c", 0.5, 0.5, 0.5], ["Ge", "1d", 0, 0, 0.5], ["Ge", "2g", 0, 0.5, 0.8666]]}}, "values": {"formation_energy_eV_per_atom": -0.482, "energy_above_hull_meV_per_atom": 70, "cohesive_energy_eV_per_atom": 4.63, "band_gap_eV": 0.0, "states_at_fermi_level_per_eV_per_atom": 0.65, "unenhanced_sommerfeld_coefficient_mJ_per_K2_per_mol_of_atoms": 1.52, "density_g_per_cm3": 7.76, "volume_Å3_per_atom": 17.31, "magnetic_order": "antiferromagnetic", "kind_of_order_is_decided_in_this_method": true, "net_moment_μB_per_formula_unit": 0.0, "dimensions_of_bonding": 3, "is_polar": false, "nearest_neighbours_Å": {"Co–Ge": 2.38, "Cu–Ge": 2.5, "La–Ge": 3.18}, "neighbours": {"La": "8 Ge (4 at 3.18 and 4 at 3.20 Å), 6 Co (4 at 3.23 and 2 at 3.25 Å) and 2 Cu at 3.25 Å [1 more Ge at 3.82 Å]", "Co1": "4 Ge at 2.50 Å, 4 Cu at 2.97 Å and 4 La at 3.25 Å", "Co2": "5 Ge (1 at 2.38 and 4 at 2.40 Å) and 4 La at 3.23 Å", "Cu": "4 Ge at 2.50 Å, 4 Co at 2.97 Å and 4 La at 3.25 Å", "Ge1 and Ge2": "4 Co at 2.40 Å, 4 Ge at 2.97 Å and 4 La at 3.20 Å", "Ge3": "3 Co (1 at 2.38 and 2 at 2.50 Å), 2 Cu at 2.50 Å and 4 La at 3.18 Å"}, "shortest_distances_of_other_pairs_Å": {"Co–Co": 3.78}, "lowest_mixture_of_other_formulas": [{"formula": "LaCo2Ge2", "space_group": "I4/mmm", "share_of_atoms": 0.75, "formation_energy_eV_per_atom": -0.537, "structure_is_from": "the Materials Project"}, {"formula": "LaCu2Ge2", "space_group": "I4/mmm", "share_of_atoms": 0.25, "formation_energy_eV_per_atom": -0.601, "structure_is_from": "the Materials Project"}], "energy_above_that_mixture_meV_per_atom": 70}, "run_times": {"relaxation_and_ground_state": ["The learned potential PET-OMat, first guess at the structure, which DFT may not use (10 atoms): 12 s on 4 vCPUs (AMD EPYC).", "r²SCAN single point, 8 runs: from 18 s (10 atoms, 196 k-points, light settings) to 99 s (20 atoms, 98 k-points, spin-polarised, light settings) on 4 vCPUs (Intel Xeon), summing to 6.3 min.", "r²SCAN single point, 6 runs (spin-polarised): from 36 s (20 atoms, 108 k-points, light settings) to 5.6 min (20 atoms, 128 k-points, light settings) on 16 vCPUs, summing to 10 min.", "r²SCAN relaxation, 2 runs (spin-polarised, 5 steps): 32 s (10 atoms, 256 k-points) and 62 s (20 atoms, 128 k-points) on 16 vCPUs (Intel Xeon).", "r²SCAN single point with band energies (20 atoms, 294 k-points, bands at 88 k-points, spin-polarised): 2.5 min on 16 vCPUs (Intel Xeon).", "Together these used 4.3 vCPU-hours."]}}